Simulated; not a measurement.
{"formula": "Sc3Pd2In", "space_group": "P4/mmm", "property": "plasma frequency and Fermi velocity", "method": {"name": "r²SCAN", "program": "The DFT code and BoltzTraP2 26.3.1", "known_error": "In our tests on 28 metals, its plasma frequencies missed the measured ones by 13% in the median and were mostly too high, most of all in the magnets Fe and FeSn, at 1.7 and 2.6 times the measured."}, "notes": ["BoltzTraP2 interpolated the bands from 180 irreducible k-points. The sums over the Fermi surface are at 300 K, without spin–orbit coupling. The plasma frequency is Drude's, unscreened. All electrons are taken to have one mean free path λ, which isn't calculated. Correlations that make electrons heavier are left out."], "structure": {"cell": {"a": 3.316, "c": 10.605}, "sites": [["Sc", "1a", 0, 0, 0], ["Sc", "2g", 0, 0, 0.3069], ["Pd", "2h", 0.5, 0.5, 0.1582], ["In", "1d", 0.5, 0.5, 0.5]], "relaxed_in": "r²SCAN", "starting_structure": "a calculated one from the Alexandria database"}, "values": {"plasma_frequency_eV": 5.12, "rms_fermi_velocity_1e5_m_per_s": 5.77, "resistivity_times_mean_free_path_1e-16_ohm_m2": 11.3, "lowest_plasma_frequency_eV": 4.7, "highest_plasma_frequency_eV": 5.32, "resistivity_times_mean_free_path_along_best_axis_1e-16_ohm_m2": 10.3, "resistivity_times_mean_free_path_along_worst_axis_1e-16_ohm_m2": 13.7}, "ground_state": {"method": "r²SCAN", "program": "dft", "energy_above_hull_meV_per_atom": 20, "magnetic_order": "none"}, "notes_on_the_results": {"notes": ["The plasma frequency is 5.32 eV in the ab plane and 4.70 along c, with a root mean square of 5.12. On their own k-mesh, these sums have 0.58 states per eV and atom at the Fermi level.", "The resistivity times λ is 10.3 × 10⁻¹⁶ Ω m² in the ab plane and 13.7 along c, with a harmonic mean of 11.3."]}, "run_times": {"this_property": ["r²SCAN single point with band energies, 2 runs (6 atoms, 392 k-points): 12 s (bands at 72 k-points) and 17 s (bands at 180 k-points) on 4 vCPUs (AMD EPYC).", "r²SCAN single point with band energies (6 atoms, 392 k-points, bands at 320 k-points): 10 s on 16 vCPUs (AMD EPYC).", "BoltzTraP2, band interpolation and Boltzmann transport, 2 runs (6 atoms, 5 bands): 6 s (72 irreducible k-points) and 7 s (180 irreducible k-points) on 4 vCPUs (AMD EPYC).", "Together these used 5.5 vCPU-minutes."]}}